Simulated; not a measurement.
{"title": "Dissociative adsorption, on bare Ir(111): SiH₃(NiPr₂) dissociates at its bond to NiPr₂", "sort": "dissociative adsorption", "process": "Steps of this sort occur in chemical vapour and atomic layer deposition. These molecules and this surface are one of many combinations that were calculated for comparison, and need not be a working process.", "equation": "SiH₃(NiPr₂) → SiH₃* + NiPr₂*", "notation": "A star marks what is bound to the surface. NiPr₂ is diisopropylamido.", "surface": "bare Ir(111)", "molecules": ["SiH₃(NiPr₂), (diisopropylamino)silane (DIPAS)"], "series": [{"series": "on several surfaces: SiH₃(NiPr₂) dissociates at its bond to NiPr₂", "what_changes": "the surface", "here": "bare Ir(111)"}, {"series": "on bare Ir(111): SiH₃L dissociates at its bond to L", "what_changes": "the ligand L", "here": "NiPr₂"}], "method": {"slab": "The slab was cut from the bulk crystal, with 4 atomic layers. The lowest 2 are held at the bulk's places. The cell has r²SCAN+rVV10's own lattice constants. For this record DFT relaxed all but the 32 held atoms of the slab's 64 (Ir₆₄), in a periodic cell of 10.84 by 10.84 Å at 120° (1.02 nm²) that is 25 Å high.", "dft": "Plane-wave PAW DFT in our DFT code, with a cutoff of 570 eV (around which the plane waves fade out), a 3×3 mesh of k-points shifted from Γ by 0.5 and 0.5 of a step, Gaussian smearing of 0.2 eV and a dipole correction. Each gas is one molecule in a box, at the same cutoff. Structures were converged on r²SCAN+rVV10's own forces, to 0.03 eV/Å unless a doubt says otherwise, by our optimiser, in which a learned potential only chooses the next point. Each energy is then a single point with a search for lower electronic states, magnetic ones included. The values in rev-vdW-DF2 and RPBE are such single points on r²SCAN+rVV10's structures, and not those methods' own minima or saddles. RPBE has no dispersion term, so can put a state that dispersion binds, as it does a large adsorbed molecule, far too high.", "search": "Paths were searched with the potential PET-MAD (PET-MAD-S 1.6, learned from r²SCAN without spin), with D3(BJ) added. From 3 choices of reacting atoms it relaxed 240 poses with the bonds half made, tried to climb from 0 of them to saddles, and drove the bonds from 78 other starts, and found 0 paths. The choices were of these sorts: over one Ir atom; with the molecule's Si brought to an Ir atom bonded to nine Ir, and its N to an Ir atom bonded to nine Ir; with only the ligand brought to an Ir atom bonded to nine Ir. A second learned potential made 64 further searches for saddles and relaxed 200 poses of the adsorbed gas. The product that is given began as the second potential's proposal. A path, or another reaction altogether, may exist."}, "known_errors": ["This sort of step missed our check against measurements. Against 10 barriers from the gas to the dissociation of H₂, CH₄ and NH₃ on elemental metals, derived from experiments, r²SCAN+rVV10 was off by 0.34 eV on average (55% of their mean size), and too low in 9. Of 24 differences over 0.3 eV between those cases, r²SCAN+rVV10 had the right sign in 24, and was off by 0.26 eV (35%) on average. Most of the references are for a rigid face, where ours relaxes. That of H₂ on Ru is on the way in from the gas, where ours is a later saddle. No precursor was checked.", "In 97 random steps of this kind, searched with one potential, a second search with twice the tries found a path more than 0.1 eV lower, or one with no barrier, in 16, where barriers averaged 0.9 eV. Three slower ones hadn't ended, and neither search can find a mechanism that wasn't among its routes.", "On our structures, mostly of non-metals, VASP's single points repeated 133 of r²SCAN+rVV10's barriers to 0.008 eV on average (1% of their mean size), and 159 reaction energies to 0.012 eV (1%). A finer k-mesh moved such values by under 0.01 eV on average (under 1%), and by 0.17 eV at most.", "Energies are electronic ones, extrapolated to no smearing, with no zero-point, thermal or entropy terms and no spin–orbit coupling. They hold for this slab and coverage, and the slab's size wasn't varied for this case."], "doubts": ["Some of these results are doubtful; see the notes after them."], "reacting_bonds": {"where_the_product's_search_began": "with the molecule's Si brought to an Ir atom bonded to nine Ir, and its N to an Ir atom bonded to nine Ir", "bonds_to_break": ["Si65–N72"], "pairs_that_the_search_drew_together": ["Si65–Ir52", "N72–Ir51"]}, "outcome": "No path for this step was found, so the barrier is unknown. One search ended thus: “The search with the potential found no path.” The product is the lowest that a separate search with the potential found, relaxed by DFT.", "values": [{"quantity": "barrier", "definition": "No path was found.", "eV": null}, {"quantity": "reaction energy, with further reactions", "definition": "The energy of the surface after the step less that of the reactants apart. It's negative where the step releases energy. It isn't that of the equation as written, since other bonds have changed too (in the surface after the step, Ir49–Si65 and Ir49–H66 formed, and Si65–H66 parted).", "eV": {"r²SCAN+rVV10": -2.69, "rev-vdW-DF2": -2.16, "RPBE": -0.23}, "agreement": "The slab's 2 methods with dispersion agree on the sign, and span 0.53 eV, or 20% of r²SCAN+rVV10's value. RPBE, without dispersion, has the same sign as r²SCAN+rVV10."}], "states": {"about": "All of these are r²SCAN+rVV10's, unless a key names another method. An atom's number is its place in the cell, and a bonded neighbour is any atom within about 1.3 times the sum of the covalent radii, which at a saddle can be a mere contact. Energies count from the surface before the step, with any arriving gas far away. Stiff vibrations are the harmonic ones above 1300 cm⁻¹, of the atoms around the reacting bonds alone. Atoms' moments are Hirshfeld's. Where a molecule has no bound empty level, its LUMO is a state of its box. A d band's centre is taken from 10 eV below the Fermi level to 5 eV above. The dipole is the whole cell's, and is positive where its positive end is on top.", "in_order": [{"state": "the surface before the step", "is": "a minimum", "bonded_neighbours_Å": {"Ir51": "9 Ir at 2.68 to 2.71", "Ir52": "9 Ir at 2.68 to 2.71"}, "bader_charges_e": {"Ir51": -0.07, "Ir52": -0.07}, "work_function_eV": 5.63, "d_band_centres_from_the_fermi_level_eV": {"Ir51": -2.39, "Ir52": -2.39}, "dipole_e_Å": 0.01}, {"state": "the arriving gas", "is": "a molecule of SiC₆H₁₇N", "lengths_Å": {"Si65–N72": 1.72}, "stiff_vibrations_per_cm": [1375, 1408, 2146, 2210, 2217, 3000, 3029], "bonded_neighbours_Å": {"Si65": "H67 1.48, H68 1.48, H66 1.49, N72 1.72", "N72": "C70 1.47, C73 1.47, Si65 1.72"}, "bader_charges_e": {"Si65": 2.9, "N72": -1.55}, "homo_lumo_gap_eV": {"r²SCAN+rVV10": 4.97}}, {"state": "the surface after the step", "is": "a minimum", "energy_eV": -2.69, "lengths_Å": {"Si65–N72": 4.08, "Si65–Ir52": 2.32, "N72–Ir51": 1.95}, "stiff_vibrations_per_cm": [1320, 1357, 2116, 2120, 2132, 2560, 2810], "bonded_neighbours_Å": {"Ir51": "N72 1.95, 9 Ir at 2.72 to 2.84", "Ir52": "Si65 2.32, 9 Ir at 2.70 to 2.78", "Si65": "H68 1.50, H67 1.50, Ir52 2.32, Ir49 2.37", "N72": "C70 1.47, C73 1.47, Ir51 1.95"}, "bader_charges_e": {"Ir51": 0.26, "Ir52": -0.58, "Si65": 2.35, "N72": -0.93, "sum over the atoms from the gas": 0.83}, "moments_muB": {"cell": 0.52, "Ir51": 0.17, "Ir52": 0.0, "Si65": 0.0, "N72": 0.31}, "work_function_eV": 4.24, "dipole_e_Å": 0.79, "other_bonds_since_the_reactants": "Ir49–Si65 and Ir49–H66 formed, and Si65–H66 parted"}]}, "structures": {"about": "Positions in Å of the reacting groups and the atoms that hold them, with the vacuum along +z. The slab is periodic in its plane, so two bonded atoms may be printed a cell apart. The minima and saddles are r²SCAN+rVV10's.", "the surface before the step": "Ir49 0.00 6.26 12.57; Ir51 2.71 1.56 12.57; Ir52 1.36 3.91 12.57", "the surface after the step": "Ir49 -0.02 6.31 12.78; Ir51 2.71 1.55 12.77; Ir52 1.37 3.91 12.62; Si65 0.63 4.90 14.58; H66 -0.29 6.77 14.29; H67 -0.48 4.32 15.40; H68 1.59 5.46 15.59; C69 4.48 0.53 16.37; C70 4.11 1.64 15.39; C71 4.34 3.04 15.96; N72 2.82 1.46 14.72; C73 1.61 1.19 15.51; C74 1.41 -0.28 15.84; C75 1.46 2.06 16.76; H76 3.88 0.54 17.28; H77 4.38 -0.45 15.89; H78 5.53 0.66 16.65; H79 4.87 1.54 14.57; H80 3.84 3.19 16.91; H81 3.98 3.80 15.25; H82 5.41 3.19 16.10; H83 0.78 1.48 14.83; H84 2.07 -0.63 16.63; H85 1.59 -0.91 14.95; H86 0.37 -0.44 16.15; H87 1.59 3.12 16.54; H88 0.44 1.91 17.15; H89 2.15 1.78 17.55"}, "notes_on_the_results": {"doubts": ["By the surface after the step, Ir49–Si65 and Ir49–H66 formed, and Si65–H66 parted too. The equation doesn't show that, and the energies include it.", "In the surface after the step the molecule comes within 2.8 Å of its periodic image, so the values are those of a crowded layer.", "The single point of the surface after the step has a force of 0.21 eV/Å, where the run that made its structure had 0.02. That run had no spin, and the single point has moments."]}, "run_times": ["search for the step's paths with the learned potential PET-MAD and D3(BJ), 2 runs (89 atoms): 5,627 to 6,100 s each on 16 vCPUs (AMD EPYC).", "first guesses at the step's saddles with the learned potential PET-MAD and D3(BJ), 2 runs (89 atoms): 389 to 608 s each on 16 vCPUs (AMD EPYC).", "searches for saddles and their ends with a learned potential, and not DFT, 2 runs (89 atoms): 49 to 89 s each on one shared H100.", "relaxations with a learned potential, and not DFT, 3 runs (89 atoms): 55 to 64 s each on one shared H100.", "search for the lowest product with the learned potential PET-MAD and D3(BJ) (89 atoms): 320 s on 16 vCPUs (AMD EPYC).", "checks of the proposed structures with the learned potential PET-MAD and D3(BJ) (89 atoms): 19 s on 8 vCPUs (Intel Xeon).", "r²SCAN+rVV10 relaxation in our DFT code, with the learned potential PET-MAD choosing the steps, 2 runs (64 to 89 atoms): 95 to 156 s each on 16 vCPUs (AMD EPYC).", "r²SCAN+rVV10 single point in our DFT code, with a search for lower electronic states, 2 runs (64 to 89 atoms): 545 to 1,675 s each on 16 vCPUs (AMD EPYC, Intel Xeon).", "r²SCAN+rVV10 relaxation of a molecule in our DFT code, with the learned potential PET-MAD choosing the steps (25 atoms): 72 s on 8 vCPUs (AMD EPYC).", "r²SCAN+rVV10 single point of a molecule in our DFT code, with a search for lower electronic states (25 atoms): 72 s on 8 vCPUs (AMD EPYC).", "rev-vdW-DF2 single point of a molecule in our DFT code, with a search for lower electronic states (25 atoms): 56 s on 8 vCPUs (Intel Xeon).", "RPBE single point of a molecule in our DFT code, with a search for lower electronic states (25 atoms): 24 s on 8 vCPUs (Intel Xeon).", "rev-vdW-DF2 single point in our DFT code, with a search for lower electronic states (64 atoms): 251 s on 16 vCPUs (AMD EPYC).", "RPBE single point in our DFT code, with a search for lower electronic states (64 atoms): 260 s on 16 vCPUs (AMD EPYC).", "rev-vdW-DF2 single point in our DFT code, with a search for lower electronic states (89 atoms): 371 s on 32 vCPUs (AMD EPYC 9755).", "RPBE single point in our DFT code, with a search for lower electronic states (89 atoms): 377 s on 32 vCPUs (AMD EPYC 9755).", "r²SCAN+rVV10 force constants by finite differences in our DFT code, 2 runs (64 to 89 atoms): 601 to 2,090 s each on 16 vCPUs (AMD EPYC).", "r²SCAN+rVV10 force constants by finite differences in our DFT code (25 atoms): 850 s on 8 vCPUs (Intel Xeon)."]}